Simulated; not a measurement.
{"formula": "Mg14NbCu", "space_group": "P-6m2", "property": "a calculation that gave no result", "of": {"calculation": "a calculation of field gradients", "settings": {"element": "Cu", "spin_orbit": false}}, "method": {"name": "a calculation of field gradients, for the crystal as relaxed in r²SCAN", "program": "dft"}, "notes": ["The remaining notes are on the crystal's structure and ground state.", "A non-collinear magnetic order, of which none was calculated, may be lower."], "caution": "The crystal's structure or ground state is in some doubt; see the notes after the results.", "structure": {"cell": {"a": 6.245, "c": 9.926}, "sites": [["Mg", "2g", 0, 0, 0.2436], ["Mg", "3j", 0.8298, 0.1702, 0], ["Mg", "3k", 0.835, 0.165, 0.5], ["Mg", "6n", 0.4925, 0.5075, 0.2542], ["Nb", "1c", "1/3", "2/3", 0], ["Cu", "1d", "1/3", "2/3", 0.5]], "relaxed_in": "r²SCAN", "starting_structure": "a calculated one from the Alexandria database"}, "ground_state": {"method": "r²SCAN", "program": "dft", "energy_above_hull_meV_per_atom": 105, "magnetic_order": "antiferromagnetic"}, "notes_on_the_results": {"notes": ["The electrons settled in another state when they were calculated again.", "The remaining notes are on the crystal's structure and ground state.", "Learned potentials relaxed some other structures of this formula and put them higher, and DFT didn't calculate them, so one may still be lower.", "Only some starts reach its moments, and DFT often gives such a metal moments that the real one lacks, so this one's may not be real."]}, "run_times": {"this_calculation": ["r²SCAN single point with electric field gradients, 3 runs (32 atoms, 160 k-points, spin-polarised): 2.5 to 3.4 min each on 16 vCPUs (AMD EPYC), summing to 9.1 min."]}}